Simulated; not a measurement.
{"formula": "LaCo4Cu", "space_group": "P-6m2", "property": "relaxed structure and formation energy", "method": {"name": "r²SCAN", "program": "dft", "known_error": "On magnetic metals in our tests, it missed measured formation enthalpies by 0.08 eV per atom and volumes by 2% on average. Its competing phases and elements may have used any of our builds. Put on one zero, their energies agreed within 0.13 meV per atom in nine of ten, but about one magnetic run in fifty ended in another state."}, "notes": ["A learned potential took the relaxation's first steps, and DFT finished it. No distortion of lower symmetry was looked for, except any that an order of spins or orbitals brings, so the crystal may be unstable against one.", "The hull is built from a list of measured and predicted phases of these elements, in the same method. Most of those were relaxed by a learned potential and then loosely by DFT, which in a few left the potential's cell as it was.", "In our tests the cohesive energies of 22 transition metals missed by 0.4 eV per atom on average, and a compound carries its elements' errors in proportion.", "The states at the Fermi level are averaged over about 0.1 eV.", "A label such as Co1 counts that element's sites, in the structure's order.", "The formation energy is relative to double hcp La, ferromagnetic fcc Co (lower in r²SCAN than its usual form) and fcc Cu.", "Our list of phases has no other structure of this formula, so none was compared.", "r²SCAN puts the magnetic metals Cr, Fe and Co too low in energy beside many of their compounds, so one that has been made can seem unstable, most of all where that element is among its competing phases. In our tests, the formation energies of CoSb, Co₂P, Zr₂Co, HfCo₂, FeGe, FeSi and Cr₃Si lay about 0.1 to 0.2 eV per atom above measured ones, but those of Pt's alloys with Cr or Fe (CrPt₃, FePt, FePt₃ and Fe₃Pt) lay about as far below.", "r²SCAN can give a metal moments that are too large, or that the real one lacks, and can choose the wrong order."], "structure": {"cell": {"a": 5.031, "c": 3.998}, "sites": [["La", "1a", 0, 0, 0], ["Co", "1c", "1/3", "2/3", 0], ["Co", "3k", 0.4992, 0.5008, 0.5], ["Cu", "1e", "2/3", "1/3", 0]], "relaxed_in": "r²SCAN", "before_relaxation": {"source": "a guess, made by putting other elements into another crystal's structure, and relaxing or resizing it with learned potentials", "space_group": "P-6m2", "cell": {"a": 5.039, "c": 4.008}, "sites": [["La", "1a", 0, 0, 0], ["Co", "1c", "1/3", "2/3", 0], ["Co", "3k", 0.4991, 0.5009, 0.5], ["Cu", "1e", "2/3", "1/3", 0]]}}, "values": {"formation_energy_eV_per_atom": 0.059, "energy_above_hull_meV_per_atom": 121, "cohesive_energy_eV_per_atom": 4.4, "band_gap_eV": 0.0, "states_at_fermi_level_per_eV_per_atom": 0.73, "unenhanced_sommerfeld_coefficient_mJ_per_K2_per_mol_of_atoms": 1.72, "density_g_per_cm3": 8.3, "volume_Å3_per_atom": 14.61, "magnetic_order": "ferromagnetic", "kind_of_order_is_decided_in_this_method": true, "net_moment_μB_per_formula_unit": 5.76, "dimensions_of_bonding": 3, "is_polar": false, "nearest_neighbours_Å": {"Co–Co": 2.47, "Co–Cu": 2.48, "La–Co": 2.9}, "neighbours": {"La": "15 Co (3 at 2.90 and 12 at 3.21 Å), 3 Cu at 2.90 Å and 2 La at 4.00 Å", "Co1": "6 Co at 2.47 Å, 3 La at 2.90 Å and 3 Cu at 2.90 Å", "Co2": "6 Co (2 at 2.47, 2 at 2.50 and 2 at 2.53 Å), 2 Cu at 2.48 Å and 4 La at 3.21 Å [icosahedron]", "Cu": "9 Co (6 at 2.48 and 3 at 2.90 Å) and 3 La at 2.90 Å"}, "shortest_distances_of_other_pairs_Å": {"Cu–Cu": 4.0}, "lowest_mixture_of_other_formulas": [{"formula": "LaCo13", "space_group": "Fm-3c", "share_of_atoms": 0.583, "formation_energy_eV_per_atom": -0.012, "structure_is_from": "the Materials Project"}, {"formula": "LaCu2", "space_group": "P6/mmm", "share_of_atoms": 0.25, "formation_energy_eV_per_atom": -0.195, "structure_is_from": "the Materials Project"}, {"formula": "LaCo3", "space_group": "R-3m", "share_of_atoms": 0.167, "formation_energy_eV_per_atom": -0.036, "structure_is_from": "Alexandria"}], "energy_above_that_mixture_meV_per_atom": 121, "lower_form_from_the_search_of_magnetic_orders": {"space_group": "Amm2", "cell": {"a": 4.098, "b": 4.88, "c": 8.92}, "sites": [["La", "2a", 0, 0, 0], ["Co", "2a", 0, 0, 0.3064], ["Co", "2b", 0.5, 0, 0.5073], ["Co", "4e", 0.5, 0.2485, 0.2589], ["Cu", "2a", 0, 0, 0.6791]]}}, "notes_on_the_results": {"notes": ["The search of magnetic orders also led to another form, with space group Amm2 and 14.86 Å³ per atom, which is 8 meV per atom lower, and which the energy above the hull doesn't count. That form is ferromagnetic, with moments of up to 1.77 μB within atomic spheres.", "Neighbours in that form: La has 15 Co at 2.73 to 3.32 Å and 3 Cu (1 at 2.86 and 2 at 2.92 Å). Co1 has 6 Co (4 at 2.42 and 2 at 2.72 Å), 2 Cu at 2.69 Å and 3 La (1 at 2.73 and 2 at 2.99 Å). Co2 has 6 Co (2 at 2.53, 2 at 2.56 and 2 at 2.72 Å), 2 Cu at 2.56 Å and 4 La at 3.19 Å. Co3 has 6 Co at 2.42 to 2.56 Å, 2 Cu at 2.49 Å and 4 La (2 at 3.21 and 2 at 3.32 Å) [icosahedron]. Cu has 8 Co (4 at 2.49, 2 at 2.56 and 2 at 2.69 Å) and 3 La (1 at 2.86 and 2 at 2.92 Å).", "The other values and the later notes are of the crystal, and not of that form.", "The relaxed crystal is itself among the listed phases, one built by analogy with a form of LaNi₄Cu."]}, "run_times": {"relaxation_and_ground_state": ["The learned potential PET-OMat, first guess at the structure, which DFT may not use (6 atoms): 10 s on 4 vCPUs (AMD EPYC).", "r²SCAN single point, 3 runs (6 atoms, spin-polarised): from 45 s (640 k-points, light settings) to 2.3 min (1,200 k-points) on 4 vCPUs (AMD EPYC), summing to 4.2 min.", "r²SCAN relaxation, 6 runs (spin-polarised): from 10 s (6 atoms, 576 k-points, 7 steps) to 64 s (12 atoms, 210 k-points, 10 steps) on 16 vCPUs (AMD EPYC), summing to 3.5 min.", "r²SCAN single point, 8 runs: from 11 s (6 atoms, 640 k-points, light settings) to 47 s (12 atoms, 320 k-points, spin-polarised, light settings) on 4 vCPUs (AMD EPYC), summing to 3.7 min.", "r²SCAN single point, 9 runs (12 atoms, spin-polarised): from 17 s to 62 s (both of those: 700 k-points) on 16 vCPUs (AMD EPYC), summing to 5.6 min.", "r²SCAN relaxation (6 atoms, 640 k-points, spin-polarised, 6 steps): 2.0 min on 16 vCPUs (AMD EPYC).", "r²SCAN single point with band energies (6 atoms, 1,400 k-points, bands at 213 k-points, spin-polarised): 23 s on 16 vCPUs (AMD EPYC).", "Together these used 3.6 vCPU-hours."]}}